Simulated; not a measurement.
{"material": "amorphous Zr₄₃Ti₂₉Hf₁₅Al₁₃ oxide", "family": "amorphous high-κ oxides", "design": {"base": "Zr", "second": "Hf", "second_percent": 15, "third": "Ti", "third_percent": 29, "fourth": "Al", "fourth_percent": 13, "nitrogen": 0}, "nominal_atomic_percent": {"Al": 4.43, "Hf": 5.11, "O": 65.93, "Ti": 9.88, "Zr": 14.65}, "method": "One cell of this glass, which learned potentials quenched from the melt and DFT then relaxed. One cell's values scatter about the glass's. Springs kept the hot anions from pairing. So fast a quench leaves more disorder than a real glass has, and the composition may really crystallise or unmix. VASP then calculated the cells in r²SCAN+rVV10 at one k-point, without spin. A cell counts as relaxed if no force is over 0.15 eV/Å. A learned potential proposes how the ions follow a strain or a field, and directions in which it slides are pinned. That can leave one cell's modulus a fifth too high. The moduli are Voigt's averages, an upper bound. Neighbours are counted within 1.32 times the cation's usual distance to its three nearest anions, and their means are over the cations. The mean bond length averages each kind of bond's median. The formation energy is from the elements' crystals and molecules, whose runs had their own cutoff and k-meshes, with no correction. The electrons' responses are plain r²SCAN's. The spectrum is of independent electrons on a finer mesh, with the empty bands raised by HSE06's shift. Tauc's line is fitted where α is 30,000 to 200,000 per cm, and no gap is given where it ends well below the cells' lowest transitions. The index is at 633 nm, from ε∞ in a finite field, with that spectrum's dispersion.", "check_against_measurements": {"summary": "Against measurements on dense films and bulk glasses of oxides and oxynitrides, this method's mean error, and its root-mean-square error in a change, were: density 1% low and 5% (45 cases); Young's modulus 18% low and 21% (29 cases); index 1% high and 3% (34 cases); dielectric constant κ 3% low and 37% (76 cases); Tauc gap 13% low and 23% (31 cases, and 1 with no value). Over amorphous materials of all sorts, they were 1% high and 2% for 50 bond lengths, and 1% high and 13% for 53 coordination numbers. No formation energy or thermal conductivity was compared.", "properties": {"density": {"bar": "met", "least_change_taken_as_resolved": "12%"}, "Young's modulus": {"bar": "missed, with an error in a change of 21% (23% among films), against a bar of 11% and 64% for predicting no change", "least_change_taken_as_resolved": "26%"}, "refractive index": {"bar": "missed, with an error in a change of 4.1% among films, against a bar of 3.5% and 19% for predicting no change", "least_change_taken_as_resolved": "7%"}, "dielectric constant κ": {"bar": "missed, with an error in a change of 37% (45% among films), against a bar of 15% and 90% for predicting no change", "least_change_taken_as_resolved": "57%"}, "Tauc gap": {"bar": "missed, with an error in a change of 23%, against a bar of 9% and 39% for predicting no change", "least_change_taken_as_resolved": "26%"}, "mean bond length": {"bar": "missed, with an error in a change of 2.7% among films, against a bar of 2% and 22% for predicting no change", "least_change_taken_as_resolved": "4%"}, "mean coordination number": {"bar": "missed, with an error in a change of 13% (15% among films), against a bar of 10% and 69% for predicting no change", "least_change_taken_as_resolved": "17%"}}}, "known_limit": "In the comparison with measurements, five of nine films with much La or Zr had a calculated κ of 1.6 to 1.8 times the measured one, though two of LaLuO₃ had a third too little. So a rise in κ that comes from adding either may not be real.", "atoms_in_the_cell": {"Al": 4, "Hf": 5, "O": 64, "Ti": 10, "Zr": 14}, "density_g_per_cm3": 5.684, "youngs_modulus_gpa": 146.156, "mean_coordination": 6.273, "mean_bond_length_angstrom": 2.066, "formation_energy_ev_per_atom": -3.514, "static_dielectric_constant": 23.121, "refractive_index": 2.248, "tauc_gap_ev": 4.22, "bulk_modulus_gpa": 141.982, "shear_modulus_gpa": 55.011, "electronic_dielectric_constant": 4.842, "hse06_gap_between_levels_at_gamma_ev": 3.983, "failures": [], "structure_from_the_learned_potential": {"cubic_cell_side_angstrom": 10.365, "positions_angstrom": {"Al": [[1.535, 8.843, 3.775], [6.38, 7.249, 4.56], [4.862, 9.218, 8.893], [8.185, 5.622, 0.174]], "Hf": [[3.156, 6.464, 3.338], [10.294, 7.473, 0.989], [0.751, 4.252, 0.622], [1.775, 7.434, 8.664], [9.823, 3.797, 8.05]], "O": [[7.086, 7.571, 6.204], [0.793, 4.089, 6.481], [7.236, 5.737, 4.007], [1.131, 6.129, 10.136], [1.11, 0.642, 8.66], [1.186, 8.71, 10.189], [9.511, 5.575, 1.624], [2.233, 10.244, 4.926], [10.032, 2.851, 1.745], [2.374, 2.928, 0.804], [3.888, 6.98, 1.467], [8.301, 9.759, 4.95], [6.894, 6.78, 0.878], [3.891, 3.402, 8.326], [3.892, 0.339, 2.046], [1.479, 7.691, 2.291], [6.248, 2.416, 7.976], [8.875, 7.136, 9.835], [4.873, 0.165, 4.749], [3.657, 10.35, 9.799], [7.065, 2.511, 10.297], [0.144, 9.805, 3.357], [4.819, 5.815, 8.124], [2.186, 4.933, 2.191], [6.264, 7.787, 8.781], [4.586, 4.967, 3.154], [9.27, 4.323, 9.907], [6.609, 8.485, 3.393], [9.427, 7.153, 5.081], [2.406, 8.908, 7.184], [3.331, 8.659, 3.32], [1.867, 7.48, 4.898], [8.924, 2.187, 7.454], [5.314, 8.947, 0.595], [0.061, 4.99, 4.165], [7.383, 3.52, 2.47], [4.909, 2.522, 2.718], [3.081, 1.296, 7.176], [2.288, 6.025, 7.359], [5.79, 4.831, 6.012], [0.127, 2.183, 4.83], [4.887, 9.629, 7.133], [6.941, 2.249, 5.139], [9.06, 7.67, 2.67], [1.163, 0.557, 1.05], [6.998, 0.456, 1.622], [4.628, 7.108, 4.909], [2.626, 4.961, 4.982], [4.409, 2.687, 5.243], [2.262, 2.414, 3.517], [8.727, 9.606, 8.715], [4.62, 4.598, 0.389], [9.189, 9.31, 0.924], [1.139, 3.355, 9.131], [10.194, 10.294, 6.42], [4.612, 2.134, 0.032], [3.652, 7.854, 9.399], [7.358, 0.346, 6.947], [9.107, 1.348, 10.106], [0.081, 7.596, 7.43], [8.711, 5.259, 7.225], [6.81, 5.053, 9.416], [8.766, 1.251, 3.159], [6.316, 0.05, 9.385]], "Ti": [[7.745, 1.169, 8.718], [3.885, 1.423, 3.782], [8.988, 6.1, 3.546], [0.053, 0.046, 10.082], [1.647, 0.153, 6.853], [5.677, 3.41, 9.475], [1.232, 3.699, 4.697], [3.684, 3.813, 1.773], [5.295, 0.564, 0.812], [8.168, 2.244, 1.553]], "Zr": [[8.708, 1.312, 5.481], [8.809, 8.799, 6.72], [5.454, 1.228, 6.476], [3.162, 8.878, 1.117], [8.198, 9.54, 2.968], [6.797, 5.964, 7.424], [3.822, 4.702, 6.804], [7.461, 8.669, 10.223], [2.755, 1.926, 9.261], [5.141, 6.517, 10.244], [6.041, 3.835, 4.088], [0.635, 6.22, 5.975], [0.528, 1.336, 2.851], [3.8, 8.888, 5.51]]}}, "structure_relaxed_by_dft": {"cubic_cell_side_angstrom": 10.336, "positions_angstrom": {"Al": [[1.515, 8.82, 3.761], [6.351, 7.227, 4.553], [4.857, 9.189, 8.857], [8.162, 5.591, 0.191]], "Hf": [[3.131, 6.448, 3.324], [10.274, 7.451, 0.98], [0.752, 4.251, 0.63], [1.776, 7.418, 8.628], [9.809, 3.787, 8.038]], "O": [[7.06, 7.539, 6.187], [0.819, 4.064, 6.473], [7.208, 5.728, 3.991], [1.129, 6.11, 10.092], [1.098, 0.645, 8.621], [1.193, 8.69, 10.154], [9.51, 5.546, 1.623], [2.222, 10.239, 4.883], [10.016, 2.834, 1.75], [2.357, 2.917, 0.815], [3.854, 6.957, 1.455], [8.266, 9.727, 4.942], [6.881, 6.754, 0.893], [3.871, 3.379, 8.313], [3.909, 0.349, 2.029], [1.467, 7.666, 2.294], [6.235, 2.421, 7.949], [8.85, 7.103, 9.809], [4.866, 0.174, 4.734], [3.658, 10.318, 9.77], [7.003, 2.457, 10.273], [0.125, 9.774, 3.343], [4.819, 5.739, 8.143], [2.156, 4.92, 2.195], [6.264, 7.754, 8.745], [4.555, 4.947, 3.153], [9.233, 4.286, 9.894], [6.583, 8.463, 3.386], [9.396, 7.145, 5.055], [2.383, 8.903, 7.149], [3.315, 8.654, 3.303], [1.852, 7.469, 4.888], [8.898, 2.18, 7.449], [5.316, 8.908, 0.59], [0.04, 4.962, 4.167], [7.371, 3.533, 2.439], [4.923, 2.512, 2.711], [3.092, 1.282, 7.155], [2.3, 6.014, 7.328], [5.772, 4.834, 5.994], [0.143, 2.167, 4.823], [4.878, 9.591, 7.107], [6.918, 2.265, 5.132], [9.027, 7.641, 2.644], [1.175, 0.552, 1.035], [7.004, 0.44, 1.608], [4.6, 7.09, 4.902], [2.605, 4.968, 4.961], [4.375, 2.691, 5.236], [2.271, 2.426, 3.486], [8.715, 9.608, 8.709], [4.602, 4.578, 0.41], [9.176, 9.288, 0.917], [1.141, 3.348, 9.108], [10.155, 10.263, 6.401], [4.573, 2.137, 0.033], [3.657, 7.832, 9.348], [7.334, 0.337, 6.932], [9.092, 1.369, 10.097], [0.085, 7.577, 7.416], [8.722, 5.266, 7.203], [6.804, 5.017, 9.41], [8.741, 1.258, 3.157], [6.286, 0.046, 9.349]], "Ti": [[7.722, 1.177, 8.702], [3.883, 1.412, 3.761], [8.963, 6.083, 3.537], [0.04, 0.041, 10.044], [1.634, 0.173, 6.814], [5.623, 3.419, 9.434], [1.238, 3.683, 4.68], [3.667, 3.784, 1.79], [5.317, 0.591, 0.787], [8.156, 2.239, 1.537]], "Zr": [[8.676, 1.306, 5.465], [8.768, 8.775, 6.71], [5.414, 1.231, 6.47], [3.16, 8.876, 1.11], [8.179, 9.508, 2.959], [6.782, 5.94, 7.42], [3.809, 4.674, 6.769], [7.442, 8.624, 10.201], [2.73, 1.915, 9.251], [5.122, 6.5, 10.233], [6.04, 3.839, 4.069], [0.626, 6.196, 5.959], [0.54, 1.334, 2.841], [3.782, 8.87, 5.486]]}}, "run_times": ["melt and quench on the learned potential PET-MAD-S 1.6 (with VASP's single points, to correct its pressure), 6 runs (97 to 100 atoms): 7,050 to 7,320 s each on 4 vCPUs (AMD EPYC).", "r²SCAN+rVV10 relaxation in VASP, 6 runs (97 to 100 atoms): 320 to 873 s each on 16 vCPUs (AMD EPYC).", "r²SCAN response to a field in VASP, 4 runs (97 to 100 atoms): 1,435 to 3,286 s each on 16 vCPUs (AMD EPYC, Intel Xeon).", "r²SCAN+rVV10 force constants in VASP, 4 runs (97 to 100 atoms): 649 to 1,382 s each on 16 vCPUs (AMD EPYC).", "r²SCAN+rVV10 elastic constants in VASP, 6 runs (97 to 100 atoms): 879 to 1,309 s each on 16 vCPUs (AMD EPYC, Intel Xeon).", "HSE06 levels in VASP, 4 runs (97 to 100 atoms): 227 to 291 s each on 16 vCPUs (AMD EPYC).", "r²SCAN optical spectrum in VASP, 4 runs (97 to 100 atoms): 719 to 991 s each on 16 vCPUs (AMD EPYC, Intel Xeon)."]}